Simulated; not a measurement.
{"formula": "MgZnSeS", "space_group": "R3m", "property": "point defect", "of": {"defect": "Se on S's site"}, "method": {"name": "HSE06 supercell at one k-point, with the atoms held where r²SCAN left them after a search in PBEsol, and corrected for its size", "program": "VASP 6.6.1, with our DFT code for the band gap and the permittivities, and pydefect 0.10.1 for the correction"}, "notes": ["Charges from +2 to −2 were calculated, in a supercell of 48 atoms whose images lie 10.6 Å apart. There, at one mean-value k-point, away from Γ, VASP relaxed 17 defect structures with PBEsol, and then, with r²SCAN, the best at each charge that the defect held. A relaxation stops, often at its first step in the second functional, once it is predicted to gain under 4 meV more in the first or 8 meV in the second, and that gain is counted. One that runs out of steps may have up to 50 meV left. The size correction (after Kumagai and Oba) uses a static permittivity of 7.6 to 7.9 by axis.", "VASP then ran HSE06 on one of the defect's structures and on the perfect cell, with the atoms held. Those are the states that were stable in r²SCAN or might become so, and the hybrid hasn't tested any other charge. The valence-band top is the perfect cell's highest level, moved by r²SCAN's step from its k-point to the true top, and the gap of 3.0 eV is HSE06's by our DFT code.", "An electron that might trap itself beside it wasn't sought. Only the nearest neighbours are listed, so longer bonds may be left out.", "The remaining notes are on the crystal's structure and ground state.", "The gap in r²SCAN is typically 20 to 30% too narrow, by our tests."], "caution": "Some of these results are doubtful; see the notes after them.", "structure": {"cell": {"a": 4.011, "c": 19.619}, "sites": [["Mg", "3a", 0, 0, 0], ["Zn", "3a", 0, 0, 0.4923], ["Se", "3a", 0, 0, 0.8683], ["S", "3a", 0, 0, 0.3731]], "relaxed_in": "r²SCAN", "starting_structure": "a calculated one from the Alexandria database"}, "values": {"host_band_gap_eV": 3.02, "stable_charges": [0], "transition_levels": []}, "ground_state": {"method": "r²SCAN", "program": "our DFT code", "energy_above_hull_meV_per_atom": 26, "magnetic_order": "none"}, "notes_on_the_results": {"notes": ["The defect is neutral at every Fermi level, with no level found in the gap. No positive state was found to be stable in the gap. No negative state was found to be stable in the gap.", "Counting from the valence-band top, the study from r²SCAN's energies, in the same gap, has no level in the gap.", "At a charge of 0, it has 1 Zn at 2.44 Å and 3 Mg at 2.53 Å, where S had 1 Zn at 2.34 Å and 3 Mg at 2.44 Å.", "HSE06 often makes so wide a gap too narrow, by a few tenths of an eV or, in the widest, by over 2 eV, so levels may lie further from one edge or both than is given, and one just inside the true gap may be missed."], "on_the_method": {"known_error": "This sort of defect wasn't checked systematically, but donors' levels deeper than 0.1 eV were 0.3 eV from measured ones on average, and anion vacancies' 0.5 eV."}}, "run_times": {"this_property": ["Our DFT code, r²SCAN single point (4 atoms, 108 k-points): 4 s on 4 vCPUs (AMD EPYC).", "Our DFT code, HSE06 single point (4 atoms, 108 k-points): 11 s on 16 vCPUs (AMD EPYC).", "Our DFT code, r²SCAN single point with band energies (4 atoms, 196 k-points, bands at 4 k-points): 5 s on 4 vCPUs (AMD EPYC).", "Our DFT code, r²SCAN DFPT Γ-point phonons, permittivity and Born charges with their ground state (4 atoms, 196 k-points, further k-points of its own for the field's response): 27 s on 4 vCPUs (AMD EPYC).", "pydefect, finite-size charge corrections, 17 runs: 2 to 4 s each on 4 vCPUs (AMD EPYC), summing to 47 s.", "Its runs, timed or not, include those on the perfect crystal, and the semilocal search for the defect's structures."]}}